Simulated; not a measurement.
{"formula": "TbZn", "space_group": "Pm-3m", "property": "surface energy and work function", "of": {"face": "(1 1 0)", "termination": "TbZn, with TbZn at 2.52 Å beneath it as cut"}, "method": {"name": "r²SCAN on a slab", "program": "our DFT code", "known_error": "In our r²SCAN tests on four faces of Fe and Ni, work functions were 0.25 to 1.0 eV too low, and Fe's mean surface energy matched measurement; other magnets' are untested."}, "notes": ["The slab was started in the crystal's magnetic order, and no other was tried at the face.", "The surface stress is rough: in our test on one face of a metal, it went from 0.8 to 1.9 N/m with the mesh and the thickness.", "The cut breaks 22.3 Tb–Zn (3.08 Å) and 11.2 Tb–Tb (3.56 Å) bonds per nm², for the two new faces together.", "The slab is bare and stoichiometric. A learned potential (PET-OMat) chose its cut and starting positions, from which r²SCAN relaxed it. A reconstruction may have been missed, and no other thickness was tried.", "The remaining notes are on the crystal's structure and ground state.", "Tb is calculated as trivalent, with its 4f electrons held in the core, so their moment and levels are left out. Its PAW file is pslibrary's, regenerated with an added f projector that was set by agreement with VASP."], "caution": "The crystal's structure or ground state is in some doubt; see the notes after the results.", "values": {"surface_energy_J_per_m2": 1.11, "work_function_eV": 3.52, "tensile_surface_stress_averaged_over_directions_N_per_m": 1.1, "outer_atoms_move_out_from_slab_middle_A": {"Zn": -0.15, "Tb": 0.0}}, "structure": {"cell": {"a": 3.561}, "sites": [["Tb", "1a", 0, 0, 0], ["Zn", "1b", 0.5, 0.5, 0.5]], "relaxed_in": "r²SCAN", "starting_structure": "a measured one from the Crystallography Open Database", "slab": {"atoms": 12, "thickness_A": 15.1, "surface_cell": {"a": 3.56, "b": 5.04, "gamma": 90.0}}}, "ground_state": {"method": "r²SCAN", "program": "our DFT code", "energy_above_hull_meV_per_atom": 0, "magnetic_order_without_4f_moments": "ferromagnetic", "kind_of_order_is_decided_in_this_method": false}, "notes_on_the_results": {"notes": ["The remaining notes are on the crystal's structure and ground state.", "The magnetic order is undecided, since the lowest states are too close to rank with confidence. DFT often gives a metal weak moments, outside its 4f shells, that the real one lacks, so this one's may not be real. In the real crystal, ordered 4f spins can induce such weak moments, and set their order."]}, "run_times": {"this_property": ["The learned potential PET-OMat, first guess at the structure, which DFT may not use (2 atoms): 7 s on 4 vCPUs (Intel Xeon).", "The learned potential PET-OMat, screening and relaxations of candidate slabs, 3 runs (at most 96 atoms): from 37 s (7 faces) to 41 s (1 face) on 16 vCPUs (AMD EPYC), summing to 1.9 min.", "Our DFT code, r²SCAN relaxation in a fixed cell, 5 runs (spin-polarised, cell with vacuum): from 24 s (8 atoms, 121 k-points, 3 steps) to 5.6 min (28 atoms, 40 k-points, 6 steps) on 16 vCPUs (AMD EPYC), summing to 12 min.", "Our DFT code, r²SCAN single point, 3 runs (spin-polarised, cell with vacuum): from 66 s (14 atoms, 121 k-points) to 3.8 min (28 atoms, 77 k-points) on 16 vCPUs (AMD EPYC), summing to 6.2 min.", "Our DFT code, r²SCAN single point, 9 runs (spin-polarised): from 30 s (2 atoms, 4,864 k-points) to 4.8 min (4 atoms, 2,464 k-points) on 4 vCPUs (AMD EPYC), summing to 18 min.", "Together these used 6.7 vCPU-hours.", "These runs were for 4 cuts of its faces together."]}}